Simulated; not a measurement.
{"formula": "PtSi3P2", "space_group": "P1", "property": "lattice thermal conductivity", "of": {"temperature_K": 300}, "method": {"name": "the phonons' Boltzmann equation with three-phonon, four-phonon and isotope scattering, and wave-like tunnelling between branches, on forces from r²SCAN", "program": "The DFT code, phono3py 4.13 and FourPhonon 1.3, with our own scripts for the force constants", "known_error": "In our test of r²SCAN near 300 K on 44 crystals that are bonded in three dimensions, it lay typically 13% above single crystals' measured values and 50% above polycrystals', and one in ten was off by a factor of 2."}, "notes": ["The crystal is taken as perfectly ordered, and any mixing of its elements on one kind of site, as in a solid solution, would usually lower the conductivity, and greatly if their masses differ widely.", "The conductivity is a mean over directions, for the perfect lattice as it is at 0 K, whether or not that survives to this temperature.", "The force constants were fitted to the forces in 296 randomly displaced supercells, with Born charges found by perturbation theory with r²SCAN.", "The strongest bonds set the cubic forces' share, which says little of a loosely held atom.", "The carriers' medians are weighted by the heat that each mode carries, and that of the free path needn't be the product of the other two. These medians follow whichever modes still carry the heat, so more scattering can raise them.", "Branches are counted from the lowest at each wavevector.", "The phonons' mesh has 693 wavevectors, and a listed mode's share of the heat is that of all its equivalent wavevectors together. The modes nearest Γ also stand for the longer waves that the mesh misses, so their shares, and those of the lowest frequencies, depend on the mesh.", "The grains' walls are taken to scatter every phonon. The values by axis within one grain have the bulk crystal's tunnelling.", "An element's sites are numbered in the order in which the structure lists them.", "Wavevectors q are in the reciprocal axes of the conventional cell.", "The values leave out spin–orbit coupling."], "values": {"conductivity_W_per_m_K": 28, "conductivity_by_axis_W_per_m_K": {"a": 27, "b": 30, "c": 28}, "principal_conductivities_W_per_m_K": [25, 29, 30], "isotopically_pure_conductivity_W_per_m_K": 29, "conductivity_in_100_nm_grains_W_per_m_K": 8.0, "conductivity_by_axis_within_one_100_nm_grain_W_per_m_K": {"a": 7.9, "b": 8.6, "c": 7.6}, "frequency_below_which_heat_is_carried_in_100_nm_grains_cm-1": {"50%": 86, "90%": 186}, "percent_of_heat_by_the_lowest_three_branches_in_100_nm_grains": 74, "lattice_thermal_diffusivity_mm2_per_s": 14, "isochoric_heat_capacity_MJ_per_m3_K": 1.98, "heat_carriers": {"median_free_path_nm": 400, "median_speed_km_per_s": 3.6, "median_lifetime_ps": 100, "percent_of_heat_capacity_that_carries_half_the_heat": 0.56}, "frequency_below_which_heat_is_carried_cm-1": {"50%": 57, "90%": 102}, "percent_of_heat_by_frequency_cm-1": {"0 to 40": 25, "40 to 60": 28, "60 to 80": 23, "80 to 100": 14, "100 to 120": 5, "120 to 140": 1, "over 140": 4}, "percent_of_heat_by_branch": {"1": 44, "2": 26, "3": 21, "4": 3, "5": 2, "6": 1, "7 to 36": 4}, "modes_that_carry_the_most_heat": [{"branch": 1, "at": "q = (0, 0, 1/7)", "equivalent_wavevectors": 2, "frequency_cm-1": 23, "speed_km_per_s": 4.7, "lifetime_ps": 400, "percent_of_heat": 3.0}, {"branch": 3, "at": "q = (1/11, 0, 0)", "equivalent_wavevectors": 2, "frequency_cm-1": 41, "speed_km_per_s": 6.2, "lifetime_ps": 190, "percent_of_heat": 2.7}, {"branch": 3, "at": "q = (0, 0, 1/7)", "equivalent_wavevectors": 2, "frequency_cm-1": 38, "speed_km_per_s": 6.3, "lifetime_ps": 160, "percent_of_heat": 2.2}, {"branch": 1, "at": "q = (0, 1/9, 0)", "equivalent_wavevectors": 2, "frequency_cm-1": 26, "speed_km_per_s": 3.8, "lifetime_ps": 360, "percent_of_heat": 2.0}, {"branch": 3, "at": "q = (0, 1/9, 0)", "equivalent_wavevectors": 2, "frequency_cm-1": 49, "speed_km_per_s": 6.6, "lifetime_ps": 120, "percent_of_heat": 2.0}, {"branch": 1, "at": "q = (1/11, 0, −1/7)", "equivalent_wavevectors": 2, "frequency_cm-1": 27, "speed_km_per_s": 3.2, "lifetime_ps": 600, "percent_of_heat": 2.0}, {"branch": 1, "at": "q = (1/11, 0, 0)", "equivalent_wavevectors": 2, "frequency_cm-1": 26, "speed_km_per_s": 4.8, "lifetime_ps": 220, "percent_of_heat": 1.9}, {"branch": 3, "at": "q = (1/11, −1/9, 0)", "equivalent_wavevectors": 2, "frequency_cm-1": 54, "speed_km_per_s": 6.3, "lifetime_ps": 110, "percent_of_heat": 1.6}], "heat_capacity_weighted_anharmonic_linewidth_percent_of_frequency": 0.34, "cubic_forces_at_classical_thermal_displacements_percent_of_harmonic": 13, "four_phonon_percent_of_heat_carrying_phonons_scattering": 2, "tunnelling_percent_of_conductivity": 0}, "structure": {"cell": {"a": 4.868, "b": 5.502, "c": 8.104, "alpha": 91.51, "beta": 93.48, "gamma": 108.03}, "sites": [["Pt", "1a", 0, 0, 0], ["Pt", "1a", 0.1471, 0.283, 0.442], ["Si", "1a", 0.2045, 0.7375, 0.8379], ["Si", "1a", 0.3245, 0.0389, 0.2457], ["Si", "1a", 0.5012, 0.3092, 0.6743], ["Si", "1a", 0.7083, 0.6155, 0.1107], ["Si", "1a", 0.8134, 0.2471, 0.1961], ["Si", "1a", 0.8156, 0.8932, 0.5152], ["P", "1a", 0.339, 0.403, 0.9203], ["P", "1a", 0.4431, 0.682, 0.3273], ["P", "1a", 0.6423, 0.9778, 0.7593], ["P", "1a", 0.9427, 0.5554, 0.6046]], "relaxed_in": "r²SCAN", "starting_structure": "a calculated one from the Materials Project"}, "ground_state": {"method": "r²SCAN", "program": "dft", "energy_above_hull_meV_per_atom": 0, "magnetic_order": "none"}, "notes_on_the_results": {"notes": ["The direction of the lowest principal value lies 44° from the normal to b and c.", "The conductivity would be 2% higher without four-phonon scattering, and unchanged in the relaxation-time approximation.", "Our own correction for the longest sound waves, which phono3py's mesh samples poorly, gives 16% of the conductivity.", "By the fitted force constants, the lowest optical mode at Γ is 114 cm⁻¹, with 88% of its kinetic energy on Pt (44% on Pt2 and 43% on Pt1); and the lowest mode of the waves that double the cell, at q = (0, 0, 1/2), is 73 cm⁻¹, with 70% of its kinetic energy on Pt (43% on Pt2 and 27% on Pt1) and 21% on Si.", "A separate calculation of its harmonic spectrum, by frozen waves, found no imaginary mode at its own wavevectors.", "The remaining notes are on the crystal's structure and ground state.", "At its size, the gap in r²SCAN is typically 20 to 40% too narrow, by our tests, and can be under half the real one."]}, "run_times": {"this_property": ["Drawing of randomly displaced supercells: 4 s on 4 vCPUs (Intel Xeon).", "r²SCAN single point, 196 runs: from 7 s (48 atoms, 2×2×2 k-mesh) to 29 s (60 atoms, 18 k-points) on 16 vCPUs, summing to 40 min.", "r²SCAN single point, 104 runs: from 13 s (36 atoms, 2×2×2 k-mesh) to 29 s (36 atoms, 12 k-points) on 4 vCPUs (AMD EPYC), summing to 35 min.", "r²SCAN DFPT permittivity and Born charges with their ground state (12 atoms, 120 k-points, further k-points of its own for the field's response): 74 s on 16 vCPUs (AMD EPYC).", "phono3py and FourPhonon, phonon Boltzmann transport with three-phonon scattering and randomly sampled four-phonon processes, after a fit of force constants to given forces (12 atoms, 693 three-phonon q-points): 18 min on 16 vCPUs (AMD EPYC).", "Together these used 18 vCPU-hours."]}}